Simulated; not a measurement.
{"formula": "CsH3PO3F", "space_group": "P2_1/c", "property": "electronic permittivity and Born charges", "method": {"name": "HSE06 perturbation theory, with the ions held, on the structure from r²SCAN+rVV10", "program": "dft", "known_error": "In our tests of HSE06 on 19 crystals without moments, the electronic permittivity was typically 2% from the measured one, and at worst 35% too low, but no tested crystal was molecular or hydrogen-bonded."}, "notes": ["The indices and the reflectance, at normal incidence, hold well below the gap and above the vibrations, and the polarisability is by Clausius and Mossotti's relation. A single permittivity is a mean over directions, and the single index and the reflectance follow from the mean electronic permittivity. The principal indices are listed lowest first, and the birefringence is their spread.", "Tensors have x along a and y in the plane of a and b, and a Born tensor is that of the atom at its site's listed position, with a row for each direction of the field. An element's sites are numbered in the structure's order.", "The structure's stability wasn't tested in HSE06.", "The remaining notes are on the crystal's structure and ground state.", "The gap in r²SCAN+rVV10 is typically 20 to 30% too narrow, by our tests."], "values": {"electronic_permittivity": 2.29, "refractive_index": 1.51, "principal_refractive_indices": [1.492, 1.51, 1.534], "birefringence": 0.042, "reflectance_below_the_gap": 0.042, "electronic_polarisability_Å3_per_formula_unit": 8.6, "electronic_permittivity_tensor": [[2.25, 0, 0.05], [0, 2.28, 0], [0.05, 0, 2.33]], "born_charges_e": [{"site": "Cs", "mean": 1.35, "tensor": [[1.38, 0.05, 0.01], [0.04, 1.38, 0.04], [0.02, 0, 1.29]]}, {"site": "H1", "mean": -0.23, "tensor": [[-0.19, -0.04, 0.01], [-0.03, -0.22, 0.03], [0.01, 0.01, -0.27]]}, {"site": "H2", "mean": 0.99, "tensor": [[0.42, 0.12, -0.12], [0.27, 1.28, -0.76], [-0.33, -1.01, 1.28]]}, {"site": "H3", "mean": 0.83, "tensor": [[0.61, 0.21, 0.61], [0.28, 0.53, 0.58], [0.49, 0.33, 1.35]]}, {"site": "P", "mean": 2.73, "tensor": [[2.75, -0.15, 0.42], [-0.32, 2.84, 0.41], [0.55, 0.4, 2.62]]}, {"site": "O1", "mean": -1.57, "tensor": [[-1.15, 0, -0.35], [0.07, -1.39, -0.51], [-0.29, -0.55, -2.17]]}, {"site": "O2", "mean": -1.47, "tensor": [[-1.06, -0.01, -0.31], [0.05, -1.94, -0.55], [-0.22, -0.52, -1.41]]}, {"site": "O3", "mean": -1.54, "tensor": [[-1.95, -0.23, -0.28], [-0.38, -1.23, -0.22], [-0.38, -0.1, -1.44]]}, {"site": "F", "mean": -1.1, "tensor": [[-0.81, -0.08, 0.03], [-0.15, -1.25, 0.41], [0.14, 0.57, -1.25]]}]}, "structure": {"cell": {"a": 5.521, "b": 4.825, "c": 18.029, "beta": 91.04}, "sites": [["Cs", "4e", 0.2195, 0.1689, 0.4146], ["H", "4e", 0.1688, 0.0756, 0.2271], ["H", "4e", 0.2493, 0.5317, 0.5551], ["H", "4e", 0.3214, 0.5964, 0.2422], ["P", "4e", 0.2979, 0.2256, 0.1739], ["O", "4e", 0.183, 0.1756, 0.0981], ["O", "4e", 0.2451, 0.5394, 0.1924], ["O", "4e", 0.4363, 0.6578, 0.3179], ["F", "4e", 0.2854, 0.6917, 0.5182]], "relaxed_in": "r²SCAN+rVV10", "starting_structure": "a measured one from the Crystallography Open Database"}, "ground_state": {"method": "r²SCAN+rVV10", "program": "dft", "energy_above_hull_meV_per_atom": 8, "magnetic_order": "none"}, "run_times": {"this_property": ["HSE06 single point (36 atoms, 9 k-points): 12 s on 16 vCPUs (Intel Xeon).", "HSE06 DFPT permittivity and Born charges with their ground state (36 atoms, 9 k-points, further k-points of its own for the field's response): 92 s on 32 vCPUs (Intel Xeon).", "Together these used 52 vCPU-minutes."]}}